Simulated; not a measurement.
{"formula": "NiPaIrO6", "space_group": "P4_2nm", "property": "band gap", "method": {"name": "HSE06, without phonons or spin–orbit coupling", "program": "The DFT code (and the DFT code for the ground state's spin–orbit coupling)", "known_error": "In our tests on 44 magnetic insulators of 3d metals, HSE06 missed the measured gap, mostly an edge of absorption, by 0.7 eV on average, and was usually too wide."}, "notes": ["Whether the gap is direct is judged in the zone of the magnetic cell, which is twice as large as the crystal's primitive cell and folds its bands.", "Spin–orbit coupling, which is left out, may narrow this gap, as it does those of UO₃'s forms by 0.4 to 1.0 eV (Wei et al., 2025).", "Without it, HSE06's gaps for four of those are 0.3 to 1.3 eV wider than the measured ones.", "An atomic sphere holds only a third to three quarters of a 4d or 5d ion's spin.", "The remaining notes are on the crystal's structure and ground state.", "Few compounds of Pa have been made, so a missing competing phase is likelier than usual.", "The magnetic orders were compared without spin–orbit coupling, which is strong on Ir, and can change which is lowest.", "r²SCAN+U can choose the wrong magnetic order, or give one to a crystal that really has none."], "caution": "Some of these results are doubtful; see the notes after them.", "values": {"band_gap_eV": 1.67, "gap_type": "direct", "least_direct_gap_eV": 1.67, "band_gap_with_spin_orbit_eV": null, "sizes_of_the_largest_moments_within_atomic_spheres_μB": {"Ni": 1.7, "Ir": 0.87, "O": 0.13}}, "structure": {"cell": {"a": 4.785, "c": 9.561}, "sites": [["Ni", "2a", 0, 0, 0], ["Pa", "2a", 0, 0, 0.3338], ["Ir", "2a", 0, 0, 0.6635], ["O", "4c", 0.1825, 0.1825, 0.8262], ["O", "4c", 0.2, 0.2, 0.5093], ["O", "4c", 0.2167, 0.2167, 0.1614]], "relaxed_in": "r²SCAN+U (U = 2.4 eV on Ni)", "starting_structure": "a calculated one from the Alexandria database"}, "ground_state": {"method": "r²SCAN+U", "program": "The DFT code, and the DFT code for spin–orbit coupling, in r²SCAN's locally collinear form", "energy_above_hull_meV_per_atom": 97, "band_gap_eV": 0.57, "band_gap_with_spin_orbit_eV": 0.51, "magnetic_order": "antiferromagnetic"}, "notes_on_the_results": {"notes": ["HSE06 can hold up moments and open a false gap in a compound of a 4d or 5d metal that is really a metal, as many ruthenates and molybdates are.", "HSE06 with spin–orbit coupling isn't set up here for magnets. The change that the coupling makes in r²SCAN+U would leave a gap of 1.58 eV, but what it does to this partly filled shell there needn't hold in HSE06.", "The remaining notes are on the crystal's structure and ground state.", "That build's U acts on slightly different orbitals, and its runs started from the ground state's moments, but not from its filling of the orbitals. The two runs' gaps are 0.51 eV with the coupling and 0.60 eV without it. The gap with the coupling is given as it stands, so its difference from the ground state's own gap includes the change of PAW data.", "With spin–orbit coupling, Ir's spin density can point many ways within each atom, and r²SCAN has no unique form for that. The run with it takes the locally collinear form, which follows the spin's direction at each point. The gap and Ir's spin can depend strongly on that choice, and on the code. The projected form, which is the DFT code's default and takes only the spin along one axis, tends to give narrower gaps, and the multicollinear form wider ones. None is known to be the most accurate."]}, "run_times": {"this_property": ["HSE06 single point with band energies (36 atoms, 3×3×3 k-mesh, bands at 7 k-points, spin-polarised): 5.6 min on 32 vCPUs (AMD EPYC)."]}}